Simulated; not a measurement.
{"film": "amorphous In–Ga–Zn oxide (In:Ga:Zn = 1:1:2)", "defect": "one H in an oxygen vacancy", "method": "Plane-wave PAW DFT in VASP 6.6.1, with the potentials In_d, Ga_d_GW, Zn, O and H, at 450 eV, in a periodic amorphous cell of about 72 metal atoms, made self-consistent at the one k-point (¼, ¼, ¼). Each run begins with a rough one in PBEsol, which in a charged cell gives a BRMIX warning, as it starts from neutral atoms. Every run is a single point at a structure that r²SCAN relaxed in our DFT code, in a cell that a learned potential had quenched. A defect's structure is a minimum from a search about one site. It needn't be the lowest there, nor its charge the stable one. The cell has one defect for about 100 O, and a uniform background cancels any charge. Its O are matched to the perfect film's by the least movement, which also names any vacant site, and a distance from the defect is from the nearest of that site and its H. r²SCAN and LAK are meta-GGAs, and HSE06 is a screened hybrid. A quadrupole coupling, as NMR sees it, is C_Q = eQV_zz/h, where V_zz is the largest principal value in size of the electric field gradient at the nucleus, with the atoms at rest and no spin. η is that tensor's asymmetry, from 0 to 1, and near 1 the sign of C_Q means little. Q is 2.85783 for ²H, −25.58 for ¹⁷O, 772 for ¹¹⁵In, 107 for ⁷¹Ga and 122 for ⁶⁷Zn, in mb (Pyykkö, Mol. Phys. 116, 1328, 2018), the last good to 8%. The cores are frozen, so their polarisation is left out. The atoms described are any H, any hydroxyl's O, the nearest metal to any H on metal and, where electrons are trapped, the nearby metal or pair of metals whose spheres gain most s electrons in r²SCAN. Beside an H, those must also match the metals that hold the electrons in our DFT code. If that leaves no O or no metal, the most changed one is added, which is that within 4 Å whose 1s level the defect moves most, up or down. In, Ga and Zn count as bonded to O within 2.65, 2.35 and 2.5 Å, and to H within 2.45, 2.2 and 2.25, and H to O within 1.3.", "film's_making": "The film is modelled by 8 cubic, periodic and stoichiometric cells of 162 atoms, with no surface and no hydrogen of their own. A learned potential cooled each from a melt, at 30 K/ps from 1,900 to 700 K, at no pressure. Most compositions were cooled more slowly, but those like this one then tend to crystallise. r²SCAN relaxed the cells to zero pressure, though a cube keeps a shear stress of about 1 GPa, and aged them: it put a vacancy (neutral, and +2) or a proton at each O, or a hydride beside each metal atom, relaxed, undid that and relaxed again, and kept any form that was over 0.04 eV lower with no O–O or metal–metal bond. A wider search can still find lower ones. A sputtered or ALD film isn't made so, and its structure may differ.", "known_errors": "Against PySCF's r²SCAN with all electrons in 11 small molecules, the gradients at In, Ga and Zn were on average 10 to 12% too small with the usual potentials, and 2 to 4% with semicore ones, which free the next s and p shells. With either they were about 4% too small at O, and 3% too large at H. In four cells of amorphous InGaZnO₄, semicore potentials raised In's by 10%, Ga's by 9% and Zn's by 4%. No value here is corrected for that. In five defects' cells with the usual potentials, a cutoff of 600 eV or four k-points moved an element's in r²SCAN by under 1% on average. No larger cell was tried, and no second code has repeated a film.", "lab_check": "Against seven measured couplings of Zn, Ga and O in crystalline oxides and hydroxides, r²SCAN's median miss was 20%, which misses our bar of 15%, LAK's 20% and HSE06's 18%. r²SCAN's were 20 to 26% too small at three Ga, 43% at the one Zn, and up to 17% too large at three O. With semicore potentials, which we tried afterwards, its median miss was 18%. We found none at In or H, or in a film.", "series": "Quadrupole couplings: single H atoms in oxygen vacancies in amorphous In–Ga–Zn oxide (In:Ga:Zn = 1:1:2)", "cell": {"name": "cell 2, site 115", "atoms_with_no_defect": "In18 Ga18 Zn36 O90", "side_Å": 12.79, "film's_density_g/cm³": 5.67}, "charge": "−1", "hydrogen_is": "H on metal", "metals_about_the_vacant_site_in_the_perfect_film": "InGaZn2", "atoms_within_4_Å_of_the_defect_or_described_below,_by_their_numbers_in_this_cell,_xyz_in_Å": "the vacant site: 0.00 -0.39 -0.12; H 161: 0.00 0.00 0.00; Zn 44: 1.23 0.45 1.00; Zn 42: -0.69 1.10 -1.07; In 12: -0.69 -1.79 1.87; O 139: -1.51 -0.28 -2.20; O 111: 0.61 -0.20 2.76; Ga 18: 0.00 -1.14 -2.89; O 88: 0.33 -3.20 0.79; O 119: 1.63 -0.39 -2.64; O 112: 1.93 2.25 0.57; O 90: 0.45 2.25 -2.19; O 142: -0.89 2.43 1.90; O 120: -2.55 -2.36 0.73; O 117: 0.09 -2.87 -2.35; In 3: -3.23 -0.37 0.81; O 124: 2.53 -2.50 -0.73; O 123: 3.03 -0.29 1.42; O 121: -2.10 -0.46 2.62; O 78: -2.00 2.56 -1.03; Ga 31: 1.14 -3.81 -0.84; Ga 22: 0.56 3.38 1.37; Ga 30: 3.16 -2.06 0.91; In 0: -1.04 1.06 3.55; In 6: -2.86 2.56 0.96", "about_this_form": ["A wider search in r²SCAN has since found a lower form at this site and charge.", "In r²SCAN this form's highest filled level lies over the conduction edge or within 0.3 eV of it, so in a larger cell the band may take its electrons.", "Its H is bonded as at charge +1, and metals nearby trap the two further electrons. Except in Ga-rich films with no In, such forms nearly always lie over their site's form at +1 in HSE06, even with the Fermi level at the conduction edge.", "The film doesn't go back once this defect is undone, so its changes include a lasting rearrangement."], "nuclei": [{"nucleus": "²H of atom 161", "is": "an H on metal", "neighbours_(and_how_many_O_each_metal_has)": "Zn at 1.65 Å (3 O), Zn at 1.69 Å (3 O); nearest O at 2.69 and 2.83 Å", "C_Q_MHz": {"r²SCAN": 0.06, "LAK": 0.062, "HSE06": 0.062}, "η": {"r²SCAN": 0.55, "LAK": 0.55, "HSE06": 0.56}}, {"nucleus": "¹⁷O of atom 78", "is": "the most changed O within 4 Å", "neighbours_(and_how_many_O_each_metal_has)": "Zn at 1.92 Å (4 O), Zn at 1.96 Å (3 O), In at 2.17 Å (5 O), In at 2.29 Å (6 O)", "from_the_defect_Å": 3.41, "in_the_perfect_film": "Zn at 1.93 Å (4 O), Zn at 2.01 Å (4 O), Zn at 2.03 Å (4 O), In at 2.11 Å (5 O)", "moved_from_there_Å": 1.44, "in_the_perfect_film_in_r²SCAN": {"C_Q_MHz": 2.34, "η": 0.54}, "C_Q_MHz": {"r²SCAN": 2.18, "LAK": 2.02, "HSE06": 2.27}, "η": {"r²SCAN": 0.27, "LAK": 0.33, "HSE06": 0.24}}, {"nucleus": "⁶⁷Zn of atom 44", "is": "the nearest metal to an H on metal", "neighbours": "O at 1.97, 1.97 and 1.99 Å; H at 1.65 Å; nearest metal Zn at 2.78 Å", "from_the_defect_Å": 1.65, "in_the_perfect_film": "O at 1.94, 1.97, 2.00 and 2.03 Å; nearest metal Zn at 2.69 Å", "moved_from_there_Å": 0.16, "in_the_perfect_film_in_r²SCAN": {"C_Q_MHz": 22.8, "η": 0.48}, "C_Q_MHz": {"r²SCAN": 24.4, "LAK": 24.9, "HSE06": 25.0}, "η": {"r²SCAN": 0.01, "LAK": 0.01, "HSE06": 0.03}}, {"nucleus": "¹¹⁵In of atom 3", "is": "a metal with a share of the trapped electrons", "neighbours": "O at 2.10, 2.14, 2.20 and 2.43 Å; nearest metal Zn at 2.76 Å", "from_the_defect_Å": 3.35, "in_the_perfect_film": "O at 2.08, 2.10, 2.12, 2.12 and 2.13 Å; nearest metal Zn at 3.04 Å", "moved_from_there_Å": 2.53, "s_electrons_gained_in_r²SCAN": 0.17, "in_the_perfect_film_in_r²SCAN": {"C_Q_MHz": 289, "η": 0.28}, "C_Q_MHz": {"r²SCAN": -261, "LAK": -278, "HSE06": -282}, "η": {"r²SCAN": 0.52, "LAK": 0.47, "HSE06": 0.49}}, {"nucleus": "¹¹⁵In of atom 6", "is": "a metal with a share of the trapped electrons", "neighbours": "O at 2.16, 2.17, 2.19, 2.20 and 2.61 Å; nearest metal In at 2.96 Å", "from_the_defect_Å": 3.96, "in_the_perfect_film": "O at 2.06, 2.11, 2.11, 2.26 and 2.29 Å; nearest metal Zn at 3.10 Å", "moved_from_there_Å": 0.42, "s_electrons_gained_in_r²SCAN": 0.05, "in_the_perfect_film_in_r²SCAN": {"C_Q_MHz": -190, "η": 0.38}, "C_Q_MHz": {"r²SCAN": 147, "LAK": 147, "HSE06": 154}, "η": {"r²SCAN": 0.48, "LAK": 0.39, "HSE06": 0.48}}], "other_atoms_within_4_Å": {"columns": "the atom (and its neighbours), its distance from the defect in Å, C_Q in MHz in the perfect film in r²SCAN, the same here in r²SCAN, LAK and HSE06, and η here in r²SCAN", "rows": ["Zn 42 (3 O and 1 H, was 4 O) 1.69 17.9 -13.1 -13.5 -13.6 0.77", "In 12 (5 O, was 6 O) 2.53 -300 -342 -342 -366 0.36", "O 139 (InGaZn2) 2.57 -2.53 2.44 2.28 2.58 0.61", "O 111 (In2Zn2) 2.83 -1.57 -1.65 -1.56 -1.71 0.54", "Ga 18 (4 O) 2.87 23.7 32.6 32.6 33.8 0.17", "O 88 (In2Ga) 2.97 3.55 5.02 4.70 5.28 0.85", "O 119 (InGaZn) 3.00 5.20 3.91 3.50 4.14 0.29", "O 112 (InGaZn2) 3.02 4.15 3.44 3.28 3.55 0.42", "O 90 (In3Zn, was In2Zn) 3.18 6.29 1.40 1.31 1.44 0.36", "O 142 (In2Ga) 3.22 4.31 4.91 4.52 5.18 0.43", "O 120 (In2Ga, was In2GaZn) 3.33 -2.52 4.49 4.10 4.74 0.85", "O 117 (InGa2) 3.34 3.85 4.33 3.89 4.60 0.79", "O 124 (Ga2Zn) 3.35 5.18 5.65 5.25 5.86 0.53", "O 123 (GaZn2) 3.35 -3.38 -3.08 -2.84 -3.28 0.56", "O 121 (In3) 3.39 2.70 3.83 3.51 4.18 0.59", "Ga 31 (6 O) 3.67 -8.5 18.1 18.4 18.6 0.10", "Ga 22 (4 O) 3.69 -12.4 20.9 21.1 21.7 0.28", "Ga 30 (4 O) 3.72 -17.7 -16.6 -16.7 -17.6 0.67", "In 0 (5 O, was 6 O) 3.85 -288 -236 -235 -250 0.50"]}, "run_times": ["r²SCAN ground state, with core levels and field gradients, in VASP, 2 runs (162 atoms): 464 to 608 s each on 16 vCPUs (AMD EPYC, Intel Xeon).", "LAK ground state, with core levels and field gradients, in VASP (162 atoms): 975 s on 16 vCPUs (Intel Xeon).", "HSE06 ground state, with core levels and field gradients, in VASP (162 atoms): 3,320 s on 16 vCPUs (AMD EPYC)."]}